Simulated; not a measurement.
{"formula": "Pt", "space_group": "Fm-3m", "property": "electron–phonon coupling and superconductivity", "method": {"name": "Harmonic phonons and their coupling to the electrons by linear response in PBEsol, with spin–orbit coupling, and then the isotropic Eliashberg equations, with an assumed μ* of 0.13, the conventional value (arXiv:cond-mat/9604124), which we take at the phonons' root mean square energy", "program": "dft", "known_error": "In our tests on 11 heavy superconductors it gave 0.4 to 3.4 times the measured transition temperatures, and typically 0.8 times."}, "notes": ["The mesh of phonons stands for a supercell 14 Å wide. The electrons' smearing of 0.4 eV, with which the phonons were calculated, can hide a weak charge-density wave.", "Spin fluctuations are left out, and if they are strong here they would lower the transition, or remove it.", "Our own script gets the gap at 0 K, which is Δ and not 2Δ, from the isotropic transition by Mitrović's fit, the coherence length from that gap, and the penetration depth from λ and the plasma energy, as means over directions for a crystal without defects.", "It's in PBEsol since the DFT code's linear response in r²SCAN doesn't take spin–orbit coupling."], "caution": "Some of these results are doubtful; see the notes after them.", "values": {"electron_phonon_coupling_lambda": 0.46, "most_strongly_coupled_share_of_the_zone_that_gives_half_of_lambda_percent": 37, "superconducting_temperature_K": 0.53, "superconducting_temperature_at_other_mu_star_K": {"0.10": 1.0, "0.16": 0.23}, "superconducting_temperature_anisotropic_K": 0.66, "superconducting_temperature_by_mcmillans_formula_K": 0.6, "superconducting_temperature_by_allen_and_dynes_formula_K": 0.61, "superconducting_gap_meV": 0.08, "london_penetration_depth_nm": 32, "coherence_length_nm": 780, "sommerfeld_coefficient_with_phonon_enhancement_mJ_per_K2_per_mol_of_formula_units": 5.9, "states_of_both_spins_at_fermi_level_per_eV_per_atom": 1.72, "plasma_energy_eV": 7.6, "root_mean_square_fermi_speed_1e6_m_per_s": 0.44, "coupling_weighted_logarithmic_mean_phonon_energy_meV": 12, "coupling_weighted_root_mean_square_phonon_energy_meV": 13, "lambda_times_mean_square_phonon_energy_meV2": 81, "phonon_energy_below_which_half_of_lambda_lies_meV": 12, "highest_phonon_energy_meV": 24}, "measured": ["The measured resistivity is 10.5 μΩ cm, at 293 K (quoted by Wikipedia).", "The measured Sommerfeld coefficient is 6.55 mJ/K² per mole of formula units, from measured heat capacities (assessed by Furukawa et al., Journal of Physical and Chemical Reference Data, 1974).", "A measured resistivity includes scattering by defects, and in a magnet by spins.", "A measured coefficient includes the enhancement of the electrons' mass by phonons and by spin fluctuations.", "Measured: Sommerfeld coefficient 6.82 mJ/(K²·mol of atoms).", "Measured: Sommerfeld coefficient 7 mJ/(K²·mol of atoms).", "Measured: Sommerfeld coefficient 6.8 mJ/(K²·mol of atoms) (low-temperature calorimetry).", "Measured: electron–phonon coupling constant 0.6 (empirical, from tunnelling, Tc and specific heat).", "Measured: plasma energy 5.15 eV (fcc, optical).", "Measured: plasma energy 5.1 eV.", "Measured: plasma energy 5.15 eV (Drude fit by eye to infrared optical constants).", "Measured: superconducting temperature 0.0019 K (only powdered Pt superconducts)."], "structure": {"cell": {"a": 3.94}, "sites": [["Pt", "4a", 0, 0, 0]], "relaxed_in": "r²SCAN", "starting_structure": "a measured one from the Crystallography Open Database"}, "ground_state": {"method": "r²SCAN", "program": "dft", "energy_above_hull_meV_per_atom": 0, "magnetic_order": "none"}, "notes_on_the_results": {"notes": ["The values aren't for the structure given, but for the one to which it relaxes again in PBEsol without spin–orbit coupling, where its volume is 1.7% smaller.", "The anisotropic transition temperature is from equations that let the gap vary over the Fermi surface, and follow the density of states away from the Fermi level. At a quarter of that temperature, the middle 90% of the states at the Fermi level have gaps of 0.067 to 0.123 meV, a spread of 60% of their mean. With a transition under 1 K, that spread is unsure, and isn't among the values.", "With an eighth of the points on the mesh for the Fermi surface, λ comes out within 1%, and the transition within 0.1 K. The full mesh's density of states is within 3% of the converged one. The phonons' own mesh wasn't refined. The phonons were calculated directly at none of the wavevectors that would double the primitive cell, so an instability there could be missed.", "The remaining notes are on the crystal's structure and ground state.", "Learned potentials relaxed some other structures of this formula and put them higher, and DFT didn't calculate them, so one may still be lower."]}, "run_times": {"this_property": ["PBEsol single point (1 atom, 8×8×8 k-mesh): 1 s on 4 vCPUs (Intel Xeon).", "PBEsol relaxation, 2 runs (1 atom): 5 s (18×18×18 k-mesh, 5 steps) and 8 s (24×24×24 k-mesh, 4 steps) on 4 vCPUs (Intel Xeon).", "PBEsol+SOC DFPT electron–phonon coupling with its ground state, Boltzmann resistivity and Eliashberg equations (1 atom, 15×15×15 k-mesh, 5×5×5 q-mesh, 42×42×42 fine k- and q-mesh): 4.0 min on 60 vCPUs (AMD EPYC).", "Together these used 4.0 vCPU-hours."]}}